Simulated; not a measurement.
{"material": "amorphous SiO₂/largely crystalline HfO₂ with an oxide layer of 75% Th and 25% B", "family": "dipole layers between amorphous silica and largely crystalline hafnia", "design": {"dopant": "B", "codopant": "Th", "share": 75}, "added_cations_1e14_per_cm2": {"B": 1.81, "Th": 5.44}, "method": "Learned potentials made this structure. NEP89 quenched the two films, and PET-MAD relaxed them, and then, with every mass set to 25 u, melted the middle of the stack at 5000 K, held it at 3200 K for 4.5 ps, cooled it to 1400 K in 9 ps and then to 100 K, and relaxed it. r²SCAN at 500 eV (PAW, Γ point, dipole correction) then relaxed it for up to 12 steps, towards 0.12 eV/Å. Atoms tagged 0 stayed where the potentials put them, and those tagged 2 moved as one body. The undoped stacks' and crystalline oxides' values were calculated beforehand in the DFT code, with the same PAW files. A threshold shift is the vacuum step of a blank, which is the same stack with a layer of HfO₂, less this stack's.", "check_against_measurements": "This method missed its check: for six elements, differences between mean shifts were 0.32 V off, where 0.25 was allowed and predicting no change gives 0.44. That supports a large change's direction, and not its size. The other quantities are unchecked. No measured shift was compared for B. No measured shift was compared for Th.", "limits": "There is no silicon channel, gate metal or fixed charge, and the layer was put at the interface by hand. The potentials have no explicit long-range electrostatics. PET-MAD's energies favour large dipoles more than r²SCAN's do, so it probably exaggerates differences between layers. The slab's free faces can set its gap. The melt's height is fixed by an assumed volume for each oxide, which the added thickness mostly repeats.", "note": "This is one small glass. Its step scatters from glass to glass by 0.6 to 1.2 V, depending on the layer, so only the mean of many is a prediction. A state's shares are as the DFT code divides it among the atoms, and another division would give other shares.", "zero_of_the_shifts": "The blank only adds HfO₂ to HfO₂, which should shift nothing, yet its vacuum step lies 0.26 ± 0.05 V from that of the stack with no layer, for an unknown cause. So the zero of these shifts is unsure by about that much, and those from the blank were mostly more negative than the measured ones.", "threshold_shift_of_all_cells_V": {"mean": -0.376, "standard_error": 0.064, "cells": 128, "mean_from_the_stack_with_no_layer": -0.111}, "r2SCAN": {"vacuum_step_hafnia_less_silica_eV": -0.776, "slab_gap_eV": 4.472, "highest_filled_state_shares": {"O": 0.88, "Si": 0.0, "Hf": 0.01, "Th": 0.09, "B": 0.01}, "lowest_empty_state_shares": {"O": 0.41, "Si": 0.0, "Hf": 0.55, "Th": 0.04, "B": 0.0}, "threshold_shift_V": -0.901, "largest_force_left_eV_per_angstrom": 0.073, "dopants": {"B": {"effective_coordination_number": 2.96, "oxygen_bond_angstrom": 1.374, "share_of_its_oxygens_on_Si": 0.33, "share_of_its_oxygens_on_Hf": 0.17}, "Th": {"effective_coordination_number": 5.84, "oxygen_bond_angstrom": 2.36, "share_of_its_oxygens_on_Si": 0.26, "share_of_its_oxygens_on_Hf": 0.59}}, "Si_O_Si_bridges": 43, "oxygens_on_one_Si": 11, "O_O_bonds": 0}, "structure_from_the_learned_potentials": {"cell_angstrom": [10.5, 10.5, 29.0], "elements": "O O O O Si O O Si Si Si O O Si O O O O Si Si O O O O O Si Si O Si O O O O O Si Si Si O Si Si Si Si O O O O O O Si O O O O O O O O O O Si Si Si O O Si O O Si O O O Si O O O Hf O O Hf O O O Hf O O Hf O Hf Hf O O O O Hf Hf Hf O O O Hf Hf O O O O O O O Hf Hf Hf Hf O O Hf Hf O O O O Hf O O Hf Hf O Hf O Hf O O O Hf O O O O O O Hf O O O O O O O O O Th O O Th Th B O O O O O O Th O O Th O Th B", "tags": "01001011111001110110111010011010100000000111001001101010000100000110111021211212122221222112111221122222221111111222111112112112121212122222121111111111111111111111111", "positions_angstrom": [[6.782, 2.084, 7.24], [8.905, 8.343, 10.486], [2.41, 1.189, 8.037], [6.141, 0.869, 5.0], [1.546, 7.799, 10.514], [6.708, 7.78, 6.269], [4.978, 0.356, 14.736], [10.478, 2.357, 10.679], [10.162, 5.334, 9.514], [4.98, 9.601, 15.785], [2.938, 7.467, 11.27], [4.824, 8.987, 5.121], [7.979, 6.825, 6.687], [5.607, 0.665, 12.202], [4.582, 6.032, 9.814], [8.661, 5.823, 9.894], [10.348, 5.186, 7.922], [2.884, 1.966, 9.441], [8.102, 7.304, 9.543], [9.706, 1.882, 7.643], [1.543, 2.154, 10.328], [4.874, 9.092, 10.543], [10.173, 3.887, 10.243], [5.014, 4.557, 7.437], [5.078, 0.194, 10.718], [10.426, 5.354, 6.307], [1.465, 5.712, 5.855], [6.801, 3.701, 15.117], [1.79, 8.936, 9.351], [2.702, 5.34, 8.133], [0.742, 6.426, 10.081], [10.083, 3.88, 5.75], [2.551, 9.947, 13.335], [9.359, 0.531, 8.477], [7.016, 2.098, 5.627], [4.957, 0.007, 5.728], [5.346, 5.989, 5.179], [6.513, 0.741, 8.097], [1.21, 9.049, 7.761], [5.143, 7.518, 5.788], [9.977, 2.309, 6.096], [6.545, 7.449, 9.771], [10.32, 2.294, 12.305], [0.216, 2.693, 15.051], [9.336, 6.486, 5.811], [7.905, 10.429, 8.116], [3.677, 0.927, 10.394], [2.366, 6.455, 7.006], [0.948, 1.643, 5.761], [6.226, 9.813, 16.803], [6.107, 0.88, 9.648], [7.331, 5.355, 6.876], [9.049, 6.736, 12.704], [8.602, 1.874, 5.287], [3.74, 3.367, 9.33], [1.222, 7.476, 7.551], [6.362, 3.542, 5.227], [3.753, 7.246, 6.652], [2.174, 0.802, 6.441], [5.132, 7.427, 10.624], [5.979, 4.816, 6.157], [10.334, 9.829, 8.036], [5.356, 10.391, 7.326], [4.13, 4.898, 8.754], [1.809, 9.721, 6.413], [0.61, 8.37, 11.796], [6.031, 1.048, 13.73], [3.577, 0.885, 5.621], [9.599, 1.139, 9.992], [5.454, 7.163, 12.206], [9.506, 8.12, 11.976], [8.545, 7.534, 8.007], [7.641, 5.524, 22.173], [1.72, 4.951, 17.037], [2.389, 6.643, 22.47], [5.708, 9.084, 19.712], [7.28, 6.867, 18.054], [9.391, 1.391, 22.471], [8.294, 9.541, 19.189], [7.639, 8.05, 21.981], [9.326, 7.133, 20.311], [4.139, 4.059, 23.57], [4.131, 2.803, 21.987], [5.889, 8.015, 23.933], [2.389, 1.394, 22.471], [3.448, 5.532, 14.026], [5.891, 6.642, 22.465], [4.138, 9.308, 23.568], [2.392, 5.209, 24.0], [9.848, 0.122, 14.419], [2.674, 2.418, 18.026], [0.636, 8.049, 21.984], [7.49, 7.806, 19.812], [1.782, 3.119, 16.363], [5.998, 5.379, 18.151], [5.892, 5.207, 23.993], [0.637, 2.8, 21.989], [6.052, 1.49, 20.334], [6.431, 0.088, 18.616], [5.89, 1.392, 22.47], [9.39, 2.764, 23.941], [2.387, 8.016, 23.939], [5.889, 10.456, 23.996], [2.39, 10.458, 23.997], [4.139, 0.277, 22.178], [7.639, 2.8, 21.986], [4.511, 0.859, 18.46], [2.192, 5.501, 18.919], [7.606, 2.817, 19.809], [9.794, 4.952, 17.84], [4.133, 2.475, 19.774], [0.642, 0.63, 18.682], [10.461, 2.957, 17.646], [0.639, 9.305, 23.568], [7.64, 9.304, 23.566], [9.39, 10.454, 23.998], [8.057, 4.457, 18.698], [2.6, 9.15, 19.112], [5.831, 6.626, 20.338], [10.196, 7.609, 16.051], [10.252, 9.308, 17.152], [7.64, 0.275, 22.179], [2.643, 0.273, 17.842], [4.105, 7.872, 19.846], [9.389, 8.013, 23.936], [0.813, 2.529, 19.725], [2.307, 6.916, 20.341], [7.641, 4.058, 23.566], [2.429, 1.436, 20.4], [9.389, 5.207, 23.995], [8.232, 3.021, 15.481], [0.64, 4.056, 23.572], [5.67, 3.792, 19.348], [5.888, 2.767, 23.938], [1.582, 0.951, 16.12], [0.64, 0.273, 22.178], [0.642, 5.522, 22.179], [2.388, 2.767, 23.943], [9.392, 6.641, 22.466], [4.131, 8.052, 21.984], [9.421, 2.004, 20.314], [4.139, 5.526, 22.178], [1.16, 7.71, 14.802], [4.118, 6.339, 18.399], [8.402, 7.987, 15.288], [5.102, 8.234, 14.866], [7.27, 4.936, 14.098], [2.843, 4.023, 19.954], [9.61, 1.006, 16.726], [0.405, 4.585, 19.487], [6.027, 4.419, 16.368], [2.981, 7.711, 13.584], [0.215, 8.768, 19.45], [2.544, 4.542, 14.012], [1.257, 4.76, 13.54], [6.021, 2.625, 14.136], [8.658, 9.262, 12.827], [7.731, 1.61, 18.17], [3.551, 9.554, 16.514], [0.222, 6.867, 18.012], [6.991, 7.195, 13.921], [7.527, 0.439, 14.045], [2.785, 3.249, 14.576], [1.438, 1.13, 13.707], [9.688, 5.53, 15.868], [9.643, 4.298, 13.878], [8.703, 10.283, 13.758]]}, "structure_after_r2SCAN": {"cell_angstrom": [10.5, 10.5, 29.0], "elements": "O O O O Si O O Si Si Si O O Si O O O O Si Si O O O O O Si Si O Si O O O O O Si Si Si O Si Si Si Si O O O O O O Si O O O O O O O O O O Si Si Si O O Si O O Si O O O Si O O O Hf O O Hf O O O Hf O O Hf O Hf Hf O O O O Hf Hf Hf O O O Hf Hf O O O O O O O Hf Hf Hf Hf O O Hf Hf O O O O Hf O O Hf Hf O Hf O Hf O O O Hf O O O O O O Hf O O O O O O O O O Th O O Th Th B O O O O O O Th O O Th O Th B", "tags": "01001011111001110110111010011010100000000111001001101010000100000110111021211212122221222112111221122222221111111222111112112112121212122222121111111111111111111111111", "positions_angstrom": [[6.782, 2.084, 7.24], [9.04, 8.315, 10.388], [2.41, 1.189, 8.037], [6.141, 0.869, 5.0], [1.657, 7.785, 10.432], [6.708, 7.78, 6.269], [5.135, 0.307, 14.664], [10.477, 2.345, 10.632], [10.194, 5.344, 9.51], [5.125, 9.483, 15.614], [3.104, 7.449, 11.079], [4.824, 8.987, 5.121], [7.979, 6.825, 6.687], [5.702, 0.595, 12.138], [4.665, 6.008, 9.761], [8.686, 5.81, 9.884], [10.348, 5.186, 7.922], [2.893, 1.96, 9.436], [8.119, 7.294, 9.542], [9.706, 1.882, 7.643], [1.544, 2.101, 10.325], [4.9, 9.122, 10.419], [10.22, 3.887, 10.22], [5.014, 4.557, 7.437], [5.1, 0.196, 10.678], [10.426, 5.354, 6.307], [1.465, 5.712, 5.855], [6.942, 3.66, 14.92], [1.858, 8.958, 9.301], [2.702, 5.34, 8.133], [0.809, 6.414, 10.057], [10.083, 3.88, 5.75], [2.797, 9.878, 13.129], [9.359, 0.531, 8.477], [7.016, 2.098, 5.627], [4.957, 0.007, 5.728], [5.346, 5.989, 5.179], [6.513, 0.741, 8.097], [1.21, 9.049, 7.761], [5.143, 7.518, 5.788], [9.977, 2.309, 6.096], [6.584, 7.456, 9.846], [10.285, 2.245, 12.23], [0.362, 2.622, 14.816], [9.336, 6.486, 5.811], [7.905, 10.429, 8.116], [3.693, 0.948, 10.412], [2.366, 6.455, 7.006], [0.948, 1.643, 5.761], [6.376, 9.615, 16.615], [6.098, 0.946, 9.624], [7.331, 5.355, 6.876], [9.228, 6.703, 12.577], [8.602, 1.874, 5.287], [3.717, 3.37, 9.324], [1.222, 7.476, 7.551], [6.362, 3.542, 5.227], [3.753, 7.246, 6.652], [2.174, 0.802, 6.441], [5.069, 7.447, 10.589], [5.979, 4.816, 6.157], [10.334, 9.829, 8.036], [5.356, 10.391, 7.326], [4.13, 4.898, 8.754], [1.809, 9.721, 6.413], [0.756, 8.383, 11.705], [6.166, 0.99, 13.64], [3.577, 0.885, 5.621], [9.581, 1.134, 9.978], [5.424, 7.198, 12.163], [9.655, 8.095, 11.871], [8.545, 7.534, 8.007], [7.79, 5.383, 21.828], [1.965, 4.871, 16.673], [2.538, 6.502, 22.125], [5.874, 8.958, 19.465], [7.496, 6.732, 17.732], [9.54, 1.25, 22.126], [8.461, 9.423, 18.891], [7.788, 7.909, 21.636], [9.477, 6.995, 19.974], [4.288, 3.918, 23.225], [4.28, 2.662, 21.642], [6.038, 7.874, 23.588], [2.538, 1.253, 22.126], [3.556, 5.45, 13.789], [6.04, 6.5, 22.12], [4.288, 9.167, 23.223], [2.541, 5.068, 23.655], [9.999, 0.057, 14.214], [2.846, 2.307, 17.7], [0.785, 7.908, 21.639], [7.655, 7.691, 19.481], [1.954, 3.038, 16.056], [6.131, 5.314, 17.94], [6.042, 5.066, 23.648], [0.786, 2.659, 21.644], [6.195, 1.357, 20.012], [6.582, -0.029, 18.374], [6.039, 1.251, 22.125], [9.539, 2.623, 23.596], [2.536, 7.875, 23.594], [6.038, 10.315, 23.651], [2.54, 10.317, 23.652], [4.288, 0.136, 21.833], [7.788, 2.659, 21.641], [4.666, 0.737, 18.125], [2.33, 5.43, 18.558], [7.746, 2.694, 19.49], [9.897, 4.875, 17.593], [4.274, 2.37, 19.43], [0.794, 0.569, 18.364], [10.623, 2.907, 17.357], [0.788, 9.164, 23.223], [7.789, 9.163, 23.222], [9.539, 10.313, 23.653], [8.192, 4.355, 18.459], [2.74, 9.067, 18.828], [5.995, 6.474, 19.973], [10.333, 7.531, 15.818], [10.468, 9.216, 16.91], [7.789, 0.134, 21.834], [2.78, 0.183, 17.538], [4.236, 7.788, 19.506], [9.538, 7.872, 23.591], [0.967, 2.452, 19.408], [2.466, 6.813, 20.017], [7.79, 3.917, 23.221], [2.58, 1.324, 20.061], [9.538, 5.066, 23.65], [8.369, 2.993, 15.3], [0.789, 3.915, 23.228], [5.822, 3.664, 19.052], [6.038, 2.626, 23.593], [1.778, 0.857, 15.798], [0.789, 0.132, 21.833], [0.791, 5.381, 21.834], [2.537, 2.626, 23.598], [9.541, 6.5, 22.121], [4.28, 7.911, 21.639], [9.574, 1.896, 19.986], [4.288, 5.385, 21.834], [1.261, 7.647, 14.56], [4.259, 6.291, 18.065], [8.546, 7.977, 15.085], [5.275, 8.148, 14.678], [7.393, 4.87, 13.874], [2.997, 3.928, 19.569], [9.764, 0.926, 16.493], [0.569, 4.504, 19.18], [6.143, 4.368, 16.149], [3.17, 7.665, 13.485], [0.405, 8.651, 19.184], [2.667, 4.449, 13.704], [1.4, 4.654, 13.196], [6.138, 2.57, 13.982], [8.764, 9.236, 12.663], [7.872, 1.486, 17.863], [3.67, 9.375, 16.274], [0.443, 6.756, 17.742], [7.139, 7.137, 13.732], [7.665, 0.387, 13.936], [2.919, 3.138, 14.236], [1.591, 1.029, 13.457], [9.842, 5.468, 15.636], [9.787, 4.229, 13.661], [8.829, 10.236, 13.601]]}, "run_times": ["melt and quench of 2 cells with the learned potential PET-MAD, 64 runs (167 atoms): 2,367 to 5,486 s each on 4 vCPUs (AMD EPYC, Intel Xeon).", "r²SCAN relaxation, 128 runs (167 atoms): 151 to 1,305 s each on 16 vCPUs (AMD EPYC, Intel Xeon).", "HSE06 single point, 4 runs (167 atoms): 779 to 1,494 s each on 16 vCPUs (AMD EPYC, Intel Xeon)."]}